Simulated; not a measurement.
{"formula": "Cs2NaInF6", "space_group": "Fm-3m", "property": "relaxed structure and formation energy", "method": {"name": "r²SCAN", "program": "dft", "known_error": "On oxides and halides in our tests, it missed measured formation enthalpies by 0.07 eV per atom and volumes by 1% on average. Its competing phases and elements may have used any of our builds. Put on one zero, their energies agreed within 0.13 meV per atom in nine of ten, but about one magnetic run in fifty ended in another state."}, "notes": ["A learned potential took the relaxation's first steps, and DFT finished it. No distortion of lower symmetry was looked for, except any that an order of spins or orbitals brings, so the crystal may be unstable against one.", "The hull is built from a list of measured and predicted phases of these elements, in the same method. Most of those were relaxed by a learned potential and then loosely by DFT, which in a few left the potential's cell as it was.", "The formation energy is relative to bcc Cs, bcc Na, tetragonal In and F₂ molecules.", "Our list of phases has no other structure of this formula, so none was compared.", "The gap of a halide in r²SCAN is typically 25 to 35% too narrow, by our tests."], "structure": {"cell": {"a": 8.885}, "sites": [["Cs", "8c", 0.25, 0.25, 0.25], ["Na", "4a", 0, 0, 0], ["In", "4b", 0.5, 0.5, 0.5], ["F", "24e", 0.2644, 0, 0]], "relaxed_in": "r²SCAN", "before_relaxation": {"source": "a measured one from the Crystallography Open Database", "space_group": "Fm-3m", "cell": {"a": 8.905}, "sites": [["Cs", "8c", 0.25, 0.25, 0.25], ["Na", "4a", 0, 0, 0], ["In", "4b", 0.5, 0.5, 0.5], ["F", "24e", 0.271, 0, 0]]}}, "values": {"formation_energy_eV_per_atom": -3.019, "energy_above_hull_meV_per_atom": 0, "cohesive_energy_eV_per_atom": 4.03, "band_gap_eV": 6.51, "gap_is_direct": false, "least_direct_gap_eV": 6.55, "density_g_per_cm3": 4.9, "volume_Å3_per_atom": 17.53, "magnetic_order": "none", "dimensions_of_bonding": 3, "is_polar": false, "nearest_neighbours_Å": {"In–F": 2.09, "Na–F": 2.35, "Cs–F": 3.14}, "neighbours": {"Cs": "12 F at 3.14 Å [CsF₁₂ cuboctahedron]", "Na": "6 F at 2.35 Å [NaF₆ octahedron]", "In": "6 F at 2.09 Å [InF₆ octahedron]", "F": "1 In at 2.09 Å, 1 Na at 2.35 Å and 4 Cs at 3.14 Å"}, "shortest_distances_of_other_pairs_Å": {"Cs–Na": 3.85, "Cs–In": 3.85}, "lowest_mixture_of_other_formulas": [{"formula": "Cs2InF5", "space_group": "Pnma", "share_of_atoms": 0.8, "formation_energy_eV_per_atom": -2.984, "structure_is_by_analogy": true}, {"formula": "NaF", "space_group": "Fm-3m", "share_of_atoms": 0.2, "formation_energy_eV_per_atom": -2.951, "structure_is_from": "the Materials Project"}], "energy_above_that_mixture_meV_per_atom": -42}, "measured": ["Measured at an unlisted temperature: a = 8.905 Å (Schneider and Hoppe, Zeitschrift für anorganische und allgemeine Chemie 376, 277, 1970; COD 1539079). The relaxed volume is 0.7% smaller. In the measured cell, the relaxed fractional coordinates put every atom within 0.06 Å of its measured place.", "Measured: density 4.87 g/cm³ (K2NaCrF6 type, X-ray density).", "Measured: volume 17.65 Å³/atom (diffraction)."], "notes_on_the_results": {"notes": ["Through its 6 F, Na shares corners with 6 In. Through its 6 F, In shares corners with 6 Na. That count leaves out Cs.", "The relaxed crystal is itself among the listed phases, one from the Materials Project, and the Materials Project or the COD lists a sample in its space group.", "No moments survive from a start with parallel spins.", "The band gap is indirect, from a point near k = (0.48, 0.48, 0.1) to Γ. The least direct gap lies at Γ. Here k is in the reciprocal axes of the conventional cell."]}, "run_times": {"relaxation_and_ground_state": ["r²SCAN single point, 2 runs (10 atoms): 6 s (6×6×6 k-mesh) and 7 s (4×4×4 k-mesh, spin-polarised) on 4 vCPUs (AMD EPYC).", "r²SCAN relaxation (10 atoms, 4×4×4 k-mesh, 3 steps): 8 s on 4 vCPUs (AMD EPYC).", "r²SCAN single point with band energies, 2 runs (10 atoms, 4×4×4 k-mesh): 5 s (bands at 13 k-points) and 7 s (bands at 33 k-points) on 4 vCPUs (AMD EPYC).", "Together these used 2.2 vCPU-minutes."]}}